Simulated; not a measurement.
{"formula": "C28H22Cd3O20P4", "space_group": "P-1", "property": "electric field gradients and quadrupole couplings", "method": {"name": "r²SCAN+rVV10", "program": "dft", "known_error": "In our tests on 74 crystals, 83 quadrupole couplings of various elements lay typically 10% from the measured ones, and within 25% four times in five, though small ones can be far off."}, "notes": ["The gradients are for atoms at rest. Vzz is the tensor's principal value of largest size. A coupling is the size of eQVzz/h, for the isotope's tabulated quadrupole moment Q (Stone, IAEA, INDC(NDS)-0833, 2021). A site's number counts its element's sites in the structure's order.", "Our tests had no ²H. Where water or a CH₃, NH₃ or NH₄ group turns, a measured coupling is an average, and can be far smaller.", "The remaining notes are on the crystal's structure and ground state.", "The gap in r²SCAN+rVV10 is typically 20 to 30% too narrow, by our tests."], "caution": "Some of these results are doubtful; see the notes after them.", "structure": {"cell": {"a": 5.613, "b": 7.848, "c": 18.544, "alpha": 92.81, "beta": 96.71, "gamma": 99.06}, "sites": [["Cd", "1a", 0, 0, 0], ["Cd", "2i", 0.4092, 0.6991, 0.0183], ["H", "2i", 0.0072, 0.3433, 0.0931], ["H", "2i", 0.0944, 0.913, 0.7545], ["H", "2i", 0.1175, 0.7873, 0.6308], ["H", "2i", 0.1807, 0.0987, 0.5082], ["H", "2i", 0.2018, 0.3641, 0.2938], ["H", "2i", 0.2232, 0.2367, 0.1698], ["H", "2i", 0.3206, 0.8002, 0.1964], ["H", "2i", 0.3454, 0.9115, 0.3254], ["H", "2i", 0.3233, 0.5643, 0.4923], ["H", "2i", 0.3925, 0.3264, 0.6689], ["H", "2i", 0.4208, 0.4363, 0.798], ["C", "2i", 0.0084, 0.1188, 0.5904], ["C", "2i", 0.0215, 0.2016, 0.6645], ["C", "2i", 0.0526, 0.3252, 0.8084], ["C", "2i", 0.1656, 0.7708, 0.2262], ["C", "2i", 0.1805, 0.8329, 0.298], ["C", "2i", 0.2367, 0.3015, 0.6984], ["C", "2i", 0.2525, 0.3627, 0.7706], ["C", "2i", 0.2487, 0.852, 0.7442], ["C", "2i", 0.2623, 0.7836, 0.6745], ["C", "2i", 0.3537, 0.3016, 0.2826], ["C", "2i", 0.3674, 0.2325, 0.2133], ["C", "2i", 0.4317, 0.8419, 0.8011], ["C", "2i", 0.461, 0.705, 0.6612], ["C", "2i", 0.4793, 0.6211, 0.589], ["P", "2i", 0.0673, 0.3928, 0.9023], ["P", "2i", 0.4133, 0.928, 0.8917], ["O", "2i", 0.0547, 0.754, 0.0577], ["O", "2i", 0.1003, 0.4635, 0.0925], ["O", "2i", 0.1654, -0.007, 0.4347], ["O", "2i", 0.1718, 0.8407, 0.9171], ["O", "2i", 0.1966, 0.1692, 0.5566], ["O", "2i", 0.3012, 0.6327, 0.5381], ["O", "2i", 0.3262, 0.4723, 0.9341], ["O", "2i", 0.35, 0.4558, 0.4201], ["O", "2i", 0.3768, 0.1238, 0.0568], ["O", "2i", 0.4195, 0.1212, 0.8895]], "relaxed_in": "r²SCAN+rVV10", "starting_structure": "a measured one from the Crystallography Open Database"}, "values": {"sites": {"Cd1": {"Vzz_1e21_V_per_m2": 5.04, "asymmetry": 0.35}, "Cd2": {"Vzz_1e21_V_per_m2": -7.79, "asymmetry": 0.55}, "H1": {"Vzz_1e21_V_per_m2": 2.61, "asymmetry": 0.11, "isotope": "2H", "quadrupole_coupling_size_MHz": 0.18, "highest_NQR_line_MHz": 0.14}, "H2": {"Vzz_1e21_V_per_m2": 2.83, "asymmetry": 0.06, "isotope": "2H", "quadrupole_coupling_size_MHz": 0.195, "highest_NQR_line_MHz": 0.15}, "H3": {"Vzz_1e21_V_per_m2": 2.81, "asymmetry": 0.04, "isotope": "2H", "quadrupole_coupling_size_MHz": 0.194, "highest_NQR_line_MHz": 0.148}, "H4": {"Vzz_1e21_V_per_m2": 2.15, "asymmetry": 0.17, "isotope": "2H", "quadrupole_coupling_size_MHz": 0.149, "highest_NQR_line_MHz": 0.118}, "H5": {"Vzz_1e21_V_per_m2": 2.84, "asymmetry": 0.03, "isotope": "2H", "quadrupole_coupling_size_MHz": 0.196, "highest_NQR_line_MHz": 0.149}, "H6": {"Vzz_1e21_V_per_m2": 2.92, "asymmetry": 0.06, "isotope": "2H", "quadrupole_coupling_size_MHz": 0.202, "highest_NQR_line_MHz": 0.154}, "H7": {"Vzz_1e21_V_per_m2": 2.71, "asymmetry": 0.07, "isotope": "2H", "quadrupole_coupling_size_MHz": 0.187, "highest_NQR_line_MHz": 0.144}, "H8": {"Vzz_1e21_V_per_m2": 2.83, "asymmetry": 0.04, "isotope": "2H", "quadrupole_coupling_size_MHz": 0.196, "highest_NQR_line_MHz": 0.149}, "H9": {"Vzz_1e21_V_per_m2": 2.3, "asymmetry": 0.16, "isotope": "2H", "quadrupole_coupling_size_MHz": 0.159, "highest_NQR_line_MHz": 0.125}, "H10": {"Vzz_1e21_V_per_m2": 2.83, "asymmetry": 0.04, "isotope": "2H", "quadrupole_coupling_size_MHz": 0.196, "highest_NQR_line_MHz": 0.149}, "H11": {"Vzz_1e21_V_per_m2": 2.84, "asymmetry": 0.06, "isotope": "2H", "quadrupole_coupling_size_MHz": 0.196, "highest_NQR_line_MHz": 0.15}, "C1": {"Vzz_1e21_V_per_m2": 3.74, "asymmetry": 0.76}, "C2": {"Vzz_1e21_V_per_m2": 2.42, "asymmetry": 0.61}, "C3": {"Vzz_1e21_V_per_m2": 2.4, "asymmetry": 0.48}, "C4": {"Vzz_1e21_V_per_m2": 3.24, "asymmetry": 0.19}, "C5": {"Vzz_1e21_V_per_m2": 3.43, "asymmetry": 0.09}, "C6": {"Vzz_1e21_V_per_m2": 3.37, "asymmetry": 0.09}, "C7": {"Vzz_1e21_V_per_m2": 3.24, "asymmetry": 0.12}, "C8": {"Vzz_1e21_V_per_m2": 3.12, "asymmetry": 0.07}, "C9": {"Vzz_1e21_V_per_m2": 3.38, "asymmetry": 0.09}, "C10": {"Vzz_1e21_V_per_m2": 3.4, "asymmetry": 0.07}, "C11": {"Vzz_1e21_V_per_m2": 3.22, "asymmetry": 0.13}, "C12": {"Vzz_1e21_V_per_m2": 2.74, "asymmetry": 0.25}, "C13": {"Vzz_1e21_V_per_m2": 2.42, "asymmetry": 0.63}, "C14": {"Vzz_1e21_V_per_m2": 3.7, "asymmetry": 0.75}, "P1": {"Vzz_1e21_V_per_m2": 4.28, "asymmetry": 0.72}, "P2": {"Vzz_1e21_V_per_m2": 2.15, "asymmetry": 0.96}, "O1": {"Vzz_1e21_V_per_m2": 8.26, "asymmetry": 0.64, "Vzz_axis": "towards a neighbouring P", "isotope": "17O", "quadrupole_coupling_size_MHz": 5.11, "highest_NQR_line_MHz": 1.44}, "O2": {"Vzz_1e21_V_per_m2": 10.9, "asymmetry": 0.88, "Vzz_axis": "along b", "isotope": "17O", "quadrupole_coupling_size_MHz": 6.78, "highest_NQR_line_MHz": 1.83}, "O3": {"Vzz_1e21_V_per_m2": -13.1, "asymmetry": 0.38, "Vzz_axis": "at 87° to its shortest bond (to C)", "isotope": "17O", "quadrupole_coupling_size_MHz": 8.13, "highest_NQR_line_MHz": 2.38}, "O4": {"Vzz_1e21_V_per_m2": 7.86, "asymmetry": 0.37, "Vzz_axis": "towards a neighbouring P", "isotope": "17O", "quadrupole_coupling_size_MHz": 4.86, "highest_NQR_line_MHz": 1.42}, "O5": {"Vzz_1e21_V_per_m2": 12.2, "asymmetry": 0.11, "Vzz_axis": "at 47° to the line to its nearest atom, an H", "isotope": "17O", "quadrupole_coupling_size_MHz": 7.53, "highest_NQR_line_MHz": 2.25}, "O6": {"Vzz_1e21_V_per_m2": 12.3, "asymmetry": 0.15, "Vzz_axis": "at 47° to the line to its nearest atom, an H", "isotope": "17O", "quadrupole_coupling_size_MHz": 7.61, "highest_NQR_line_MHz": 2.27}, "O7": {"Vzz_1e21_V_per_m2": 8.01, "asymmetry": 0.48, "Vzz_axis": "towards a neighbouring P", "isotope": "17O", "quadrupole_coupling_size_MHz": 4.96, "highest_NQR_line_MHz": 1.43}, "O8": {"Vzz_1e21_V_per_m2": -13.3, "asymmetry": 0.35, "Vzz_axis": "at 87° to its shortest bond (to C)", "isotope": "17O", "quadrupole_coupling_size_MHz": 8.24, "highest_NQR_line_MHz": 2.41}, "O9": {"Vzz_1e21_V_per_m2": 8.33, "asymmetry": 0.48, "Vzz_axis": "towards a neighbouring P", "isotope": "17O", "quadrupole_coupling_size_MHz": 5.16, "highest_NQR_line_MHz": 1.49}, "O10": {"Vzz_1e21_V_per_m2": 7.91, "asymmetry": 0.41, "Vzz_axis": "at 12° to its shortest bond (to P)", "isotope": "17O", "quadrupole_coupling_size_MHz": 4.9, "highest_NQR_line_MHz": 1.42}}}, "ground_state": {"method": "r²SCAN+rVV10", "program": "dft", "energy_above_hull_meV_per_atom": 165, "magnetic_order": "none"}, "notes_on_the_results": {"notes": ["By Löwdin's projections, O3's p orbital along the axis of Vzz holds 1.80 electrons, and the two across it 1.49 each on average; O6's p orbital along the axis of Vzz holds 1.36 electrons, and the two across it 1.73 each on average; O8's p orbital along the axis of Vzz holds 1.81 electrons, and the two across it 1.49 each on average. These counts move charge from anions to cations, so they compare only between sites with like neighbours, and to about 0.03 electron. In our tests such counts followed large changes of a gradient, but not always those of about 10%.", "Where the asymmetry is near 1, Vzz's sign and axis say little."]}, "run_times": {"this_property": ["r²SCAN+rVV10 single point with electric field gradients (77 atoms, 56 k-points): 43 s on 16 vCPUs (AMD EPYC).", "r²SCAN+rVV10 single point (77 atoms, 56 k-points): 73 s on 16 vCPUs (AMD EPYC).", "Together these used 31 vCPU-minutes."]}}